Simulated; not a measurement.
{"formula": "KTlWS4", "space_group": "P2_1/m", "property": "spin–orbit splittings at the band edges", "method": {"name": "r²SCAN with spin–orbit coupling", "program": "dft", "known_error": "In our tests on 11 semiconductors with no atom heavier than tellurium, r²SCAN's split-off energies were typically 5% under the measured ones (in Carrier and Wei, arXiv:cond-mat/0403409), while its gaps are usually too narrow, and its spin splittings have had only one test against measurement (Sakano et al., arXiv:1205.3005)."}, "notes": ["The bands, and so the gap, were made self-consistent with spin–orbit coupling, with no atom moved.", "The crystal has an inversion, which with time reversal keeps every level twofold, so no band's spins are split.", "Coordinates of k are in the reciprocal axes of the conventional cell.", "The remaining notes are on the crystal's structure and ground state.", "The gap in r²SCAN+rVV10 is typically 20 to 30% too narrow, by our tests."], "values": {"r²SCAN_gap_without_the_coupling_eV": 2.1, "r²SCAN_gap_with_the_coupling_eV": 2.07, "valence_top_at": "zone-boundary point k = (0.5, 0, 0)", "conduction_bottom_at": "near k = (0.04, 0, 0.12)", "valence_spin_splitting_meV": 0, "valence_spin_splitting_coefficient_α_eV_Å": 0, "conduction_spin_splitting_meV": 0, "conduction_spin_splitting_coefficient_α_eV_Å": 0}, "structure": {"cell": {"a": 6.555, "b": 6.828, "c": 9.319, "beta": 110.28}, "sites": [["K", "2e", 0.1998, 0.25, 0.0124], ["Tl", "2e", 0.3246, 0.25, 0.5882], ["W", "2e", 0.8191, 0.25, 0.2234], ["S", "2e", 0.5724, 0.25, 0.3327], ["S", "2e", 0.6714, 0.25, 0.9718], ["S", "4f", -0.0298, 0.006, 0.6996]], "relaxed_in": "r²SCAN+rVV10", "starting_structure": "a calculated one from the Alexandria database"}, "ground_state": {"method": "r²SCAN+rVV10", "program": "dft", "energy_above_hull_meV_per_atom": 9, "magnetic_order": "none"}, "notes_on_the_results": {"notes": ["Without the coupling, neither edge is a threefold level that lies clear of the other bands, so no split-off energy is given."]}, "run_times": {"this_property": ["r²SCAN single point, 2 runs (14 atoms): 11 s (24 k-points) and 27 s (96 k-points) on 4 vCPUs (Intel Xeon).", "r²SCAN single point with band energies, 2 runs (14 atoms, 24 k-points): 7 s (bands at 36 k-points) and 11 s (bands at 84 k-points) on 16 vCPUs (Intel Xeon).", "r²SCAN single point with band energies (14 atoms, 24 k-points, bands at 10 k-points): 11 s on 4 vCPUs (Intel Xeon).", "r²SCAN+SOC single point with band energies (14 atoms, 24 k-points, with a search for the band edges over many further k-points): 17 s on 16 vCPUs (Intel Xeon).", "Together these used 13 vCPU-minutes."]}}